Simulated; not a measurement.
{"formula": "CaSn4Te5", "space_group": "I4/mmm", "property": "lattice thermal conductivity", "of": {"temperature_K": 300}, "method": {"name": "harmonic phonons by finite displacements in r²SCAN+rVV10", "program": "Our DFT code for the forces and phonopy 4.13 for the interpolation, with our own scripts for the force constants and sums", "known_error": "In our tests of r²SCAN, 11 of 136 crystals with a measured structure had an imaginary mode, and in 7 crystals whose lowest mode was at 20i to 73i cm⁻¹, VASP's lay within 9 cm⁻¹ of it."}, "notes": ["The values leave out spin–orbit coupling.", "The remaining notes are on the crystal's structure and ground state.", "The ground state's two gaps alone don't show whether spin–orbit coupling has inverted the bands.", "With spin–orbit coupling a gap in r²SCAN+rVV10 is usually too narrow, unless the bands are inverted, so it needn't be nearer the real one than the gap without."], "caution": "Some of these results are doubtful; see the notes after them.", "values": {"conductivity_W_per_m_K": null}, "structure": {"cell": {"a": 4.479, "c": 31.822}, "sites": [["Ca", "2a", 0, 0, 0], ["Sn", "4e", 0, 0, 0.2007], ["Sn", "4e", 0, 0, 0.3997], ["Te", "2b", 0, 0, 0.5], ["Te", "4e", 0, 0, 0.1003], ["Te", "4e", 0, 0, 0.3]], "relaxed_in": "r²SCAN+rVV10", "starting_structure": "a calculated one, made by putting other elements into a structure from the Materials Project or the Crystallography Open Database and relaxing it with the learned potential PET-OMat"}, "ground_state": {"method": "r²SCAN+rVV10", "program": "our DFT code", "energy_above_hull_meV_per_atom": 10, "magnetic_order": "none"}, "notes_on_the_results": {"notes": ["No conductivity was calculated, since the Boltzmann equation needs every phonon to be real.", "There are imaginary modes at 2 of the 4 wavevectors that were calculated. The lowest calculated mode is 24i cm⁻¹ at Γ. It has 58% of its kinetic energy on Sn and 41% on Te, and moves the atoms mostly perpendicular to c. Sn moves furthest. So the crystal would probably distort at 0 K, unless zero-point motion prevents it. Heat can make such a structure stable, which harmonic phonons can't show.", "The remaining notes are on the crystal's structure and ground state.", "In r²SCAN+rVV10, a gap as narrow as this crystal's is often half the real one, or less."]}, "run_times": {"this_property": ["Our DFT code, r²SCAN+rVV10 single point (10 atoms, 200 k-points): 29 s on 4 vCPUs (AMD EPYC).", "Our DFT code, r²SCAN+rVV10 single point, 34 runs: from 12 s (10 atoms, 200 k-points) to 88 s (20 atoms, 100 k-points) on 16 vCPUs, summing to 23 min.", "Our DFT code, r²SCAN DFPT permittivity and Born charges with their ground state (10 atoms, 144 k-points, further k-points of its own for the field's response): 9.8 min on 4 vCPUs (Intel Xeon 6975P-C).", "phonopy, phonon spectrum and thermal properties from given force constants (10 atoms): 2 s on 4 vCPUs (AMD EPYC).", "phonopy, phonon density of states from given force constants (10 atoms): 2 s on 4 vCPUs (AMD EPYC).", "Together these used 6.9 vCPU-hours."]}}